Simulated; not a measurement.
{"formula": "Li2CrSnF6", "space_group": "P1", "property": "Bader charges", "method": {"name": "r²SCAN+U (U = 1 eV on Cr), with Bader's analysis of the density", "program": "our DFT code", "known_error": "In our tests on over 100 crystals, our DFT code's and VASP's mean charges of an element differed by 0.01 e in the median, and by about 0.3 e at most, in perchlorates, where our DFT code's match a calculation with all the electrons."}, "notes": ["A Bader charge is not an oxidation state: in a salt it's usually smaller, and in an alloy it also counts how the atoms share the space.", "Our own script averages the atoms' charges, and gives any maximum of the density on a bond between two like atoms of a non-metal or metalloid to those atoms.", "The values leave out spin–orbit coupling.", "The remaining notes are on the crystal's structure and ground state.", "In our tests on five chlorides and bromides, the gap in r²SCAN with a U was up to 1.5 eV too narrow. We have tested no fluoride, whose gap may be several eV too narrow.", "r²SCAN+U can choose the wrong magnetic order, or give one to a crystal that really has none."], "caution": "The crystal's structure or ground state is in some doubt; see the notes after the results.", "structure": {"cell": {"a": 5.295, "b": 5.508, "c": 5.358, "alpha": 113.29, "beta": 90.14, "gamma": 112.15}, "sites": [["Li", "1a", 0, 0, 0], ["Li", "1a", 0.5379, 0.0152, 0.5027], ["Cr", "1a", 0.8305, 0.5947, 0.3717], ["Sn", "1a", 0.2965, 0.5758, 0.8244], ["F", "1a", 0.0192, 0.3761, 0.1204], ["F", "1a", 0.2306, -0.1118, 0.6948], ["F", "1a", 0.2927, 0.9248, 0.1793], ["F", "1a", 0.702, 0.8449, 0.6695], ["F", "1a", 0.7326, 0.779, 0.1562], ["F", "1a", 0.819, 0.3851, 0.6032]], "relaxed_in": "r²SCAN+U (U = 1 eV on Cr)", "starting_structure": "a calculated one from the Alexandria database"}, "values": {"mean_charges_e": {"Li": 0.92, "Cr": 1.56, "Sn": 1.61, "F": -0.84}, "mean_basin_volumes_Å3": {"Li": 3.1, "Cr": 13.2, "Sn": 21.9, "F": 14.9}}, "ground_state": {"method": "r²SCAN+U", "program": "our DFT code", "energy_above_hull_meV_per_atom": 119, "magnetic_order": "antiferromagnetic"}, "notes_on_the_results": {"notes": ["The remaining notes are on the crystal's structure and ground state.", "The crystal's relaxation moved far from the starting structure."]}, "run_times": {"this_property": ["Our DFT code, r²SCAN+U single point with Bader charges (20 atoms, 147 k-points, spin-polarised): 64 s on 16 vCPUs (Intel Xeon)."]}}